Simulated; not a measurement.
{"formula": "CuAs2O4", "space_group": "P4_2/mbc", "property": "the optical frequencies, with the atoms that move in each", "method": {"name": "lattice dynamics at Γ, starting from the crystal as relaxed in r²SCAN+rVV10", "program": "our DFT code", "run_in": "r²SCAN+rVV10", "as_run": ["Our DFT code calculated the vibrations at Γ from displacements in r²SCAN+rVV10, for the relaxed crystal, in its magnetic order."], "in_general": "The harmonic frequencies at the zone centre of the primitive cell are calculated in the ground state's own method and magnetic order, for a metal or an insulator. They leave out the longitudinal shift, anharmonicity and the rest of the zone, so they can't show that a crystal is stable. Against 15 or more crystals' measurements, r²SCAN's and HSE06's highest frequency was typically 2 or 3% off, more if soft. Our DFT code gives the force constants, or VASP the forces on displaced atoms, from which our own scripts take them. The scripts impose the crystal's symmetry and the acoustic sum rule, and find the modes."}, "notes": ["Our DFT code calculated the vibrations at Γ from displacements in r²SCAN+rVV10, for the relaxed crystal, in its magnetic order."], "values": {"lowest_optical_vibration_at_Γ_in_cm⁻¹": 35, "highest_vibration_at_Γ_without_the_longitudinal_shift_in_cm⁻¹": 785}, "structure": {"cell": {"a": 8.548, "c": 5.526}, "sites": [["Cu", "4d", 0, 0.5, 0.25], ["As", "8h", 0.1598, 0.1994, 0], ["O", "8g", 0.2007, 0.7007, 0.25], ["O", "8h", 0.1257, 0.4033, 0]], "relaxed_in": "r²SCAN+rVV10", "starting_structure": "a measured one from the Crystallography Open Database"}, "notes_on_the_results": {"notes": ["Optical vibrations at Γ in cm⁻¹, each with the element that has the largest share of its kinetic energy: 35 (72% As), 51 (68% O), 51 (×2, 66% As), 66 (68% As), 72 (×2, 54% As), 73 (73% As), 86 (57% O), 94 (×2, 43% As), 108 (×2, 80% Cu), 119 (70% As), 121 (×2, 85% O), 135 (74% As), 137 (×2, 54% O), 138 (73% As), 142 (71% As), 166 (53% O), 173 (57% O), 177 (×2, 61% As), 190 (56% As), 191 (×2, 64% Cu), 207 (66% As), 220 (58% O), 235 (55% O), 249 (74% As), 251 (×2, 40% O), 262 (82% As), 270 (×2, 59% O), 273 (×2, 58% As), 305 (59% O), 328 (50% O), 376 (57% O), 383 (×2, 82% O), 398 (×2, 98% O), 404 (64% O), 416 (×2, 45% O), 426 (48% O), 431 (74% O), 445 (56% O), 449 (×2, 76% O), 467 (83% O), 490 (86% O), 491 (83% O), 492 (×2, 86% O), 496 (81% O), 507 (×2, 78% O), 510 (77% O), 511 (80% O), 537 (84% O), 561 (99% O), 567 (×2, 93% O), 578 (100% O), 595 (×2, 89% O), 625 (90% O), 648 (92% O), 708 (×2, 89% O), 750 (×2, 90% O), 753 (91% O), 763 (91% O), 785 (90% O), 785 (90% O). In a polar crystal these are the transverse frequencies.", "Each element's frequency in cm⁻¹, if one of its atoms moved in every primitive cell, all in step, with the other atoms held, as a root mean square over sites and directions: Cu 252, As 281 and O 478. The root mean square of all the frequencies at Γ, with the three acoustic ones as zero, is 403 cm⁻¹."]}, "run_times": {"this_calculation": ["Our DFT code, r²SCAN+rVV10 finite-difference Γ-point phonons with their ground state (28 atoms, 54 k-points, spin-polarised): 21 min on 16 vCPUs (AMD EPYC)."]}}